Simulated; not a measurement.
{"step": "Ru(tmm)(CO)3* → Ru(CO)3* + tmm*", "covered_by": "C2H5*, 8 in the cell, or 5.0 a nm²", "abbreviations": {"tmm": "trimethylenemethane, C4H6"}, "face": "RuAl(100)", "about": "Part of a network of reactions for the thermal atomic layer deposition of RuAl on itself. The slab was cut from the crystal at rev-vdW-DF2's lattice (a = 2.993 Å), and is 8.8 Å thick, with its lowest 57% of atoms held and Al outermost. In rev-vdW-DF2 it had the lowest surface energy of 8 endings of 5 low-index faces that aren't polar, each in its smallest cell, at chemical potentials midway between those of the film's equilibria with its two neighbouring solids. In rev-vdW-DF2's tests of this slab with Cl, CO and an adatom, a finer k-mesh than the energies' moved an energy of adsorption by up to 0.02 eV (0.9%), a wider cell (where the site was the same) by 0.02 eV (0.9%), and more held layers by 0.02 eV (1.2%), where the percentages are of those energies' mean size.", "method": "Plane-wave PAW DFT in our DFT code. rev-vdW-DF2 made the structures and vibrations, from starts that learned potentials proposed, and r²SCAN+rVV10, optB88-vdW and RPBE are single points on those structures. optB88-vdW is close kin to rev-vdW-DF2, so their agreement shows little. RPBE has no dispersion, so it binds large fragments too weakly, to the slab and to each other. A star marks what is adsorbed. Energies are electronic, with no zero-point energy unless they say so. PET-MAD ran with D3 dispersion. The slab is Al72Ru54, with its lowest 72 atoms held, in a cell of 1.61 nm² by 27.5 Å, with a dipole correction. Its k-mesh is 2×2 shifted for structures and 3×3 for energies, which are extrapolated from a Gaussian smearing of 0.2 eV. Each energy had a search for lower electronic states. rev-vdW-DF2's also tested for a magnet, and the other methods have spin only where it found one. In a bond or a structure the slab's atoms are marked (s) and the layer's (l), and z is from the slab's highest atom under the layer alone. Atoms count as bonded within 1.22 times the sum of their covalent radii plus 0.1 Å, and hollows of different stacking aren't told apart. Wavenumbers are with the slab held still, so by the reduced mass the stretch of a bond to one of its atoms is too low, by up to about half where that atom is much the lighter. The layer is held still too, so the stretch of a heavy atom's bond to one of its light atoms can be several times too low. The layer's copies are spectators, and whatever the equation names is added to them. Every structure has that same count, which stay whole on the slab but are arranged anew, and its energy is taken against the layer alone, as its own search arranged it, which needn't be the lowest way. What is added can squeeze the spectators into the rest of a small cell, which can cost more than on a wide face at this coverage. Only a metal atom that is added, bare or in a complex, may bond to spectators, and not if one of its ligands is their like. Any other bond to one counts as another species, and so as another step. Whether such a layer would form, or last at a process's temperature, isn't tested here. Each reactant and product is at its lowest found, in a cell of its own with the whole layer. But Ru(tmm)(CO)3* was sought by landing the free molecule, so a lower form may lie behind a barrier. A path may pass through such a form, and the values still count from the given one.", "the_layer_alone_in_rev-vdW-DF2": {"copies_by_their_bonds": {"C to 1 Al": 8}}, "search": "The learned potential PET-MAD began 64 scans, tried tops in 192 further arrangements of the spectators, and refined the lowest. DFT tried 2 of its lowest paths, and a lower one may exist. Moves between sites, of the spectators too, are taken to be faster than the step.", "known_errors": ["Against 15 barriers of small molecules on Ru, Rh, Ir and NiAl, derived from measurements (three are those of functionals that match molecular beams, one of them RPBE), the mean absolute error was 0.41 eV (46% of the mean size) in rev-vdW-DF2, 0.50 (55%) in r²SCAN+rVV10, 0.35 (39%) in optB88-vdW and 0.16 (18%) in RPBE. On average rev-vdW-DF2 put the 7 from the gas 0.56 eV (77%) too low, the 5 splittings on the surface 0.29 eV (31%) too low and the 3 recombinations 0.28 eV (22%) too high. In rev-vdW-DF2, 29 differences between them of over 0.2 eV (0.87 on average) were 58% off, and 86% had the right sign. So rev-vdW-DF2 missed our pass mark (0.2 eV and 25%, with differences under 50% off and 85% right in sign). RPBE met it. Trends between faces are barely tested. No measured case had a halogen, a precursor or a large ligand, or was on Mo or a silicide.", "In all 26 whole reactions that were checked against tabulated enthalpies (of metal halides, carbonyls and RuO₄), all four methods put the way from the gaseous precursor to the film too far uphill, by a mean 1.6 to 1.9 eV a molecule (47% to 57% of the mean size). Their spread doesn't show this error, and how it's shared among the steps is unknown.", "That check is of clean faces. Among spectators only two values were checked, water's binding among O on Ru and CO's barrier to burning among O on Rh (with 0.44 of a layer, against the measured 0.5), and the mean absolute error was 0.18 eV (20% of the mean size) in rev-vdW-DF2, 0.33 (37%) in r²SCAN+rVV10, 0.18 (21%) in optB88-vdW and 0.27 (30%) in RPBE. These are too few for a pass.", "A lower arrangement may exist. A fragment that is no step's reactant has seldom had such a start.", "Of 161 random states and tops on covered faces, a search twice as long from another seed found one lower by over 0.1 eV for 29 (18%), by 1.12 eV at most, and only a higher one for 25. It found one for 1 of the 2 that had none.", "In 14 random cases with no spin in the narrower cells, VASP's r²SCAN+rVV10 gave the saddles' heights over their two ends within 0.008 eV of this program's on average (1.0% of their mean size), and 0.04 eV at worst."], "outcome": "The top is a saddle that was converged on DFT's forces, with a negative curvature along its mode. DFT relaxations from its two sides gave the structures before and after it. Those could stop at 0.05 eV/Å, so either may be a shelf and no true minimum. It's the highest point of a path of several stages, not all of which DFT followed. The reactants are still whole on both sides of this saddle, so it only changes how they're bound. A further search went on from there towards the products, and its top lies 0.21 eV lower in rev-vdW-DF2.", "top_above_the_reactants_eV": {"covered": {"rev-vdW-DF2": 1.71, "r²SCAN+rVV10": 1.68, "optB88-vdW": 1.66, "RPBE": 4.0, "range": "2.34 eV, 103% of their mean size (0.05 eV without RPBE)"}, "clean": {"rev-vdW-DF2": 0.27, "r²SCAN+rVV10": 0.34, "optB88-vdW": 0.27, "RPBE": 0.3}}, "top_above_the_free_molecule_eV": {"covered": {"rev-vdW-DF2": 1.35, "r²SCAN+rVV10": 1.26, "optB88-vdW": 1.13, "RPBE": 4.2, "range": "3.07 eV, 155% of their mean size (0.22 eV without RPBE)", "signs": "agree"}, "clean": {"rev-vdW-DF2": -1.27, "r²SCAN+rVV10": -1.19, "optB88-vdW": -1.43, "RPBE": 0.05}}, "rise_of_the_top_from_the_clean_face_eV": {"rev-vdW-DF2": 2.62, "r²SCAN+rVV10": 2.45, "optB88-vdW": 2.56, "RPBE": 4.15, "range": "1.70 eV, 58% of their mean size (0.17 eV without RPBE)", "signs": "agree"}, "rates": {"about": "By transition-state theory, at kT/h over the highest in free energy of the top and the two sides, with no tunnelling, diffusion or count of equivalent paths. Where two fragments meet, a constant is per site, and is to be multiplied by both coverages. The adsorbate's atoms vibrate harmonically on a rigid slab, with imaginary modes and those under 50 cm⁻¹ raised to that, which understates the entropy of what is loosely bound. They leave out the layer's own vibrations and the entropy of its arrangements. The products apart have no energy here, so no rise to them is counted.", "°C": [200, 300, 400], "forward": {"rev-vdW-DF2_zero_point_change_to_the_top_eV": -0.05, "rev-vdW-DF2_prefactor_over_the_top_at_300_°C_per_s": "2.5e+10", "log10_rate_constant_per_s": {"rev-vdW-DF2": [-7.2, -4.1, -2.0], "r²SCAN+rVV10": [-6.9, -3.9, -1.8], "optB88-vdW": [-6.7, -3.7, -1.6], "RPBE": [-31.6, -24.3, -19.2], "range": [24.9, 20.6, 17.6], "range_without_RPBE": [0.5, 0.4, 0.4]}}, "from_the_gas": {"about": "Of an ideal gas that is trapped at every collision, and then either leaves or takes this step, on 15 sites a nm². It assumes a free way to where the path begins, which may be a ready hole in the layer, so the real chance may be orders of magnitude lower.", "collisions_per_site_and_s_at_10_Pa": [5200.0, 4700.0, 4400.0], "log10_chance_per_collision_if_the_way_in_is_free": {"rev-vdW-DF2": [-21.1, -18.4, -16.6], "r²SCAN+rVV10": [-20.1, -17.7, -15.9], "optB88-vdW": [-18.7, -16.5, -15.0], "RPBE": [-51.4, -43.5, -37.9], "range": [32.7, 27.0, 22.9], "range_without_RPBE": [2.4, 1.9, 1.6]}}}, "in_rev-vdW-DF2": {"apart": {"Ru(tmm)(CO)3*": "it lies clear of the slab"}, "along_the_path": {"before": {"eV_against_the_top_on_the_structures_mesh": -0.37, "parting_Ru1–C2_Å": 2.31, "bonded": "C to 1 Al; O to 1 Al"}, "top": {"eV_against_the_top_on_the_structures_mesh": 0.0, "parting_Ru1–C2_Å": 2.22, "bonded": "Ru to 2 Al; C to 1 Al (×3); O to 1 Al"}, "after": {"eV_against_the_top_on_the_structures_mesh": -0.35, "parting_Ru1–C2_Å": 2.36, "bonded": "Ru to 2 Al; C to 1 Al (×3); O to 1 Al"}}, "at_the_top": {"bonds_to_the_slab_Å": {"Ru1–Al(s)": [2.87, 3.15], "C6–Al(s)": [2.07], "C9–Al(s)": [2.45], "C14–Al(s)": [2.42], "O15–Al(s)": [2.03]}, "own_bonds_Å": {"Ru1–C2": 2.22, "Ru1–C5": 2.54, "C2–C5": 1.45, "C5–C6": 1.46, "C5–C9": 1.41, "Ru1–C12": 1.9, "C12–O13": 1.17, "Ru1–C14": 1.85, "C14–O15": 1.21, "Ru1–C16": 1.91, "C16–O17": 1.16}, "bader_charge_e": -1.76, "bader_charges_e": {"Ru1": 0.59, "C2": -0.16, "C5": -0.03, "C6": -0.55, "C9": -0.37, "C12": 0.7, "O13": -1.11, "C14": 0.5, "O15": -1.29, "C16": 0.94, "O17": -1.1}, "work_function_eV": {"the_layer_alone": 4.15, "with_it": 4.48}, "wavenumbers_cm-1": "52i 54 66 74 79 96 128 136 177 186 207 230 237 283 340 375 391 405 433 454 470 479 495 509 539 590 598 631 684 783 828 889 944 971 1004 1025 1064 1297 1330 1407 1444 1457 1657 1894 1981 2950 2965 3031 3103 3104 3107", "to_the_nearest_spectators_Å": ["H11–H(l) 1.87", "H7–H(l) 1.98", "O13–H(l) 2.28"], "structure_Å": "Ru1 0.00 0.00 2.37; C2 0.52 -1.69 3.71; H3 -0.30 -2.36 3.98; H4 1.04 -1.30 4.59; C5 1.37 -2.12 2.62; C6 1.11 -3.36 1.90; H7 0.44 -4.03 2.46; H8 2.06 -3.88 1.76; C9 2.43 -1.28 2.23; H10 2.72 -0.45 2.87; H11 3.28 -1.77 1.74; C12 -1.79 -0.63 2.46; O13 -2.82 -0.75 3.01; C14 -0.70 1.58 1.71; O15 -1.38 2.58 1.68; C16 0.53 0.97 3.93; O17 0.64 1.56 4.91; Al(s) 0.53 0.97 -0.28; Al(s) -1.52 -1.09 -0.17; Al(s) 0.60 -3.27 -0.10; Al(s) 2.64 -1.07 -0.21; Al(s) -1.53 3.10 -0.28; H(l) 4.76 -2.65 2.47; H(l) 0.13 -5.86 3.13; H(l) -3.84 -2.72 2.51"}}, "notes": ["Ru(tmm)(CO)3* is bound differently on the clean face (Ru to 1 Al; C to 1 Al; O to 1 Al (×2)), so the two faces' values are of unlike states.", "On the clean face, the reactants are still whole on both sides of the saddle, so it only changes how they're bound.", "In RPBE the reactant lies above the free molecule at this structure, so barriers and rates from that state mean little there."], "run_times": ["a search for a fragment's layers with the learned potential PET-MAD (252 atoms): 12,454 s on 16 vCPUs (Intel Xeon).", "anneals by molecular dynamics, and relaxations with a learned potential, and not DFT (182 atoms): 106 s on one shared H100.", "relaxations with a learned potential, and not DFT (182 atoms): 1 s on one shared H100.", "rev-vdW-DF2 relaxation of a slab in our DFT code, 4 runs (182 atoms): 193 to 626 s each on 16 vCPUs (AMD EPYC, Intel Xeon).", "rev-vdW-DF2 single point on a slab in our DFT code, with a search for lower electronic states, 3 runs (182 to 199 atoms): 159 to 481 s each on 16 vCPUs (AMD EPYC, Intel Xeon).", "a search for a fragment's poses with the learned potential PET-MAD (143 atoms): 1,227 s on 16 vCPUs (AMD EPYC).", "a search for a step's saddles with the learned potential PET-MAD, 3 runs (143 to 199 atoms): 6,576 to 11,652 s each on 16 vCPUs (AMD EPYC).", "a search for a fragment's poses among spectators with the learned potential PET-MAD (199 atoms): 1,973 s on 16 vCPUs (Intel Xeon).", "rev-vdW-DF2 search for a saddle and its ends in our DFT code, with the learned potential PET-MAD choosing the steps, 2 runs (199 atoms): 892 to 4,322 s each on 16 vCPUs (AMD EPYC, Intel Xeon).", "r²SCAN+rVV10 single point on a slab in our DFT code, with a search for lower electronic states, 2 runs (182 to 199 atoms): 281 to 575 s each on 16 vCPUs (AMD EPYC, Intel Xeon).", "optB88-vdW single point on a slab in our DFT code, with a search for lower electronic states, 2 runs (182 to 199 atoms): 105 to 131 s each on 16 vCPUs (AMD EPYC).", "RPBE single point on a slab in our DFT code, with a search for lower electronic states, 2 runs (182 to 199 atoms): 66 to 185 s each on 16 vCPUs (AMD EPYC, Intel Xeon).", "rev-vdW-DF2 force constants of an adsorbate by finite differences in our DFT code, 3 runs (199 atoms): 841 to 3,226 s each on 16 vCPUs (AMD EPYC, Intel Xeon)."]}